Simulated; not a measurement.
{"formula": "RbSnAs", "space_group": "P6_3mc", "property": "spin–orbit splittings at the band edges", "method": {"name": "r²SCAN with spin–orbit coupling", "program": "dft", "known_error": "In our tests on 11 semiconductors with no atom heavier than tellurium, r²SCAN's split-off energies were typically 5% under the measured ones (in Carrier and Wei, arXiv:cond-mat/0403409), while its gaps are usually too narrow, and its spin splittings have had only one test against measurement (Sakano et al., arXiv:1205.3005)."}, "notes": ["The bands, and so the gap, were made self-consistent with spin–orbit coupling, with no atom moved.", "Coordinates of k are in the reciprocal axes of the conventional cell."], "caution": "The crystal's structure or ground state is in some doubt; see the notes after the results.", "values": {"r²SCAN_gap_without_the_coupling_eV": 0.61, "r²SCAN_gap_with_the_coupling_eV": 0.56, "valence_top_at": "near k = (0.03, 0.03, 0)", "conduction_bottom_at": "near k = (0.01, 0, 0)", "valence_spin_splitting_meV": 64, "conduction_spin_splitting_meV": 17, "conduction_spin_splitting_coefficient_α_eV_Å": 0.72}, "structure": {"cell": {"a": 4.156, "c": 13.24}, "sites": [["Rb", "2b", "1/3", "2/3", 0], ["Sn", "2a", 0, 0, 0.2203], ["As", "2b", "1/3", "2/3", 0.3186]], "relaxed_in": "r²SCAN+rVV10", "starting_structure": "a calculated one, made by putting other elements into a structure from the Materials Project or the Crystallography Open Database and relaxing it with the learned potential PET-OMat"}, "ground_state": {"method": "r²SCAN+rVV10", "program": "dft", "energy_above_hull_meV_per_atom": 0, "magnetic_order": "none"}, "notes_on_the_results": {"notes": ["Without the coupling, neither edge is a threefold level that lies clear of the other bands, so no split-off energy is given.", "Spins at the valence edge: the band's two branches lie 64 meV apart. The edge lies 0.084 Å⁻¹ from Γ, where time reversal makes them meet, and 53 meV higher than the band there. The mean of the two branches is higher at the edge too, and without the coupling the edge already lies 0.09 Å⁻¹ from Γ. So it has been moved by something besides the splitting, and no linear coefficient describes it. Close to Γ the band's branches part by 2αk, with α of 0.72 eV Å across [0 0 1] and next to nothing along it, which doesn't count as the edge's.", "Spins at the conduction edge: the band's two branches lie 17 meV apart. The edge lies 0.012 Å⁻¹ from Γ, where time reversal makes them meet, and 3.7 meV lower than the band there. Near Γ they part by 2αk, with a linear coefficient α of 0.72 eV Å across [0 0 1] and next to nothing along it. The spins circle round the point at right angles to k, in Rashba's pattern. Their component along any one axis makes up at most 50% of their squared length, with each direction of k weighted by its splitting squared. Rashba's pattern makes up 100% of the spins' squared length, with the same weights.", "The remaining notes are on the crystal's structure and ground state.", "At its size, the gap in r²SCAN+rVV10 is typically 20 to 40% too narrow, by our tests, and can be under half the real one."]}, "run_times": {"this_property": ["r²SCAN single point, 2 runs (6 atoms): 9 s (243 k-points) and 11 s (72 k-points) on 4 vCPUs (Intel Xeon).", "r²SCAN single point with band energies, 2 runs (6 atoms, 192 k-points): 10 s (bands at 13 k-points) and 28 s (bands at 78 k-points) on 4 vCPUs (Intel Xeon).", "r²SCAN+SOC single point with band energies (6 atoms, 98 k-points, with a search for the band edges over many further k-points): 8 s on 16 vCPUs (AMD EPYC).", "Together these used 6.0 vCPU-minutes."]}}